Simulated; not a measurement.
{"material": "AlN with Mg on 33.3% of the cation sites and V on 16.7% of the cation sites, stress-free", "series": ["AlN with 16 Mg on cation sites and 8 X on cation sites, in a cell of 48 formula units, stress-free: the element X changes", "AlN with 2n Mg on cation sites and n V on cation sites, in a cell of 48 formula units, stress-free: the number n changes", "AlN with 16 X on cation sites and 8 V on cation sites, in a cell of 48 formula units, stress-free: the element X changes"], "method": "Plane-wave PAW DFT in our DFT code, with static nuclei, in a neutral periodic cell of 48 formula units, Al24Mg16V8N48. Structures were searched with the learned potential PET-MAD, which also proposed the steps, and relaxed on r²SCAN+rVV10's forces at the k-point (¼, ¼, ¼). Values in r²SCAN, PBEsol and LDA are each relaxed again in that functional, on its own lattice, and HSE06's are single points on the r²SCAN+rVV10 structures. Energies, gaps and charges are taken on four k-points that include Γ, after a search for lower electronic states, which also tries spin in the main method, and in the others if the gap is narrow. A gap is between the last filled and the first empty level there, a defect's included. The smooth cutoff is centred at 570 eV, or 510 eV in HSE06. The cell's size and c/a are free, and it keeps its hexagonal or cubic shape. The cations are in one fixed quasi-random arrangement. Coordinations are Hoppe's effective ones, with their weighted bond lengths. The layered structure is the wurtzite's own cell, relaxed with each column's mean buckling held at zero, so it needn't be a minimum. Rock salt and zinc blende have a quasi-random arrangement of their own. Two cells' levels are lined up by the mean electrostatic potential at their N atoms. There is no vibrational, surface or interface energy.", "known_errors": ["The checks against measurements give mean differences, for r²SCAN+rVV10 unless another method is named. Our marks were set beforehand. A value's is in brackets, and changes between compositions or stresses have to be within 50% of their size, with 80% going the right way.", "The lattice constant a, against AlScN and GaScN films: 0.8% off on 13 values (mark 1%); the changes are 31% off; 9 of 9 go the right way. This met our marks.", "The ratio c/a, against AlScN, AlBN, GaScN and ZnMgO films: 0.9% off on 20 values (mark 1.5%); the changes are 33% off; 12 of 12 go the right way. This met our marks.", "The HSE06 gap, against AlScN, AlBN, AlYN and ZnMgO films: 12% off on 13 values (mark 10%); the changes are 39% off; 7 of 8 go the right way. This missed our marks.", "The dopant's share past which rock salt is lower than wurtzite, against where it first appears in films: 33% off on 4 values (mark 25%). This missed our marks. It's 49% against 35 to 40% in AlScN, 37% against 58% in ZnMgO, and 19% against 30% in AlCrN.", "Other dopants weren't checked, nor the effects of vacancies or strain.", "VASP's r²SCAN+rVV10 differs by 1% on 7 energies (of 339 meV per formula unit on average).", "In undoped crystals, on 33 energies (of 350 meV per formula unit on average), the differences from the RPA are 3% for r²SCAN+rVV10, 5% for r²SCAN, 9% for PBEsol, 6% for LDA and 4% for HSE06.", "A doped cell's stress-free phases are searched twice, the second time harder. So a lower form may remain.", "Another quasi-random arrangement of the dopants changed 36 energies between phases by 5% on average, and 27 meV per formula unit at most."], "energy_over_the_wurtzite_phase_meV_per_formula_unit": {"layered hexagonal (held flat)": {"r²SCAN+rVV10": 32.0, "r²SCAN": 44.3, "PBEsol": 11.4, "LDA": -6.2, "HSE06": 52.0, "methods_agree_on_the_sign": "no"}, "rock salt": {"r²SCAN+rVV10": 46.1, "r²SCAN": 88.7, "PBEsol": -10.2, "LDA": -39.9, "HSE06": 75.6, "methods_agree_on_the_sign": "no"}, "zinc blende": {"r²SCAN+rVV10": 45.5, "r²SCAN": 45.3, "PBEsol": 41.0, "LDA": 43.9, "HSE06": 45.4, "methods_agree_on_the_sign": "yes"}}, "lowest_of_these": {"r²SCAN+rVV10": "wurtzite", "r²SCAN": "wurtzite", "PBEsol": "rock salt", "LDA": "rock salt", "HSE06": "wurtzite"}, "changes": {"from": "AlN, stress-free", "the layered hexagonal (held flat) phase's energy over the wurtzite phase's, in meV per formula unit": {"r²SCAN+rVV10": -185.4, "r²SCAN": -183.1, "PBEsol": -173.3, "LDA": -187.4, "HSE06": -163.9, "methods_agree_on_the_sign": "yes"}, "the rock salt phase's energy over the wurtzite phase's, in meV per formula unit": {"r²SCAN+rVV10": -254.8, "r²SCAN": -253.5, "PBEsol": -218.9, "LDA": -233.9, "HSE06": -214.8, "methods_agree_on_the_sign": "yes"}, "the zinc blende phase's energy over the wurtzite phase's, in meV per formula unit": {"r²SCAN+rVV10": -2.4, "r²SCAN": -3.0, "PBEsol": -3.5, "LDA": -1.2, "HSE06": -6.9, "methods_agree_on_the_sign": "too close to tell"}, "the wurtzite phase's gap, in eV": {"r²SCAN+rVV10": -4.21, "r²SCAN": -4.23, "PBEsol": -3.52, "LDA": -3.83, "HSE06": -4.13, "methods_agree_on_the_sign": "yes"}, "the wurtzite phase's last filled and first empty levels, in eV": {"HSE06": [1.53, -2.6]}}, "phases": {"wurtzite": {"search": "PET-MAD relaxed 51 starts, of which 51 kept this phase, and r²SCAN+rVV10 refined 2.", "r²SCAN+rVV10": {"a_A": 3.212, "c_A": 5.014, "c_over_a": 1.561, "mean_u": 0.3876, "least_and_most_buckling_of_a_column_A": [0.37, 0.74], "volume_per_cation_site_A3": 22.4, "by_element": {"Al": {"coordination": 3.8, "bond_A": 1.891, "bader_charge_e": 2.49}, "V": {"coordination": 3.8, "bond_A": 1.819, "bader_charge_e": 1.99}, "Mg": {"coordination": 3.8, "bond_A": 2.035, "bader_charge_e": 1.7}, "N": {"coordination": 3.6, "bond_A": 1.907, "bader_charge_e": -2.14}}}, "r²SCAN": {"a_A": 3.216, "c_A": 5.03}, "PBEsol": {"a_A": 3.222, "c_A": 5.006}, "LDA": {"a_A": 3.197, "c_A": 4.949}, "gap_eV": {"r²SCAN+rVV10": 0.68, "r²SCAN": 0.67, "PBEsol": 0.59, "LDA": 0.59, "HSE06": 1.5}}, "layered hexagonal (held flat)": {"r²SCAN+rVV10": {"a_A": 3.392, "c_A": 4.168, "c_over_a": 1.229, "mean_u": 0.5, "least_and_most_buckling_of_a_column_A": [0.0, 0.0], "volume_per_cation_site_A3": 20.76, "by_element": {"Al": {"coordination": 4.6, "bond_A": 1.956, "bader_charge_e": 2.52}, "V": {"coordination": 4.4, "bond_A": 1.895, "bader_charge_e": 2.01}, "Mg": {"coordination": 4.8, "bond_A": 2.072, "bader_charge_e": 1.71}, "N": {"coordination": 4.5, "bond_A": 1.974, "bader_charge_e": -2.16}}}, "r²SCAN": {"a_A": 3.397, "c_A": 4.174}, "PBEsol": {"a_A": 3.401, "c_A": 4.17}, "LDA": {"a_A": 3.372, "c_A": 4.128}, "gap_eV": {"r²SCAN+rVV10": 0.69, "r²SCAN": 0.71, "PBEsol": 0.54, "LDA": 0.51, "HSE06": 1.41}, "last_filled_and_first_empty_levels'_shifts_from_the_wurtzite_phase_eV": {"HSE06": [-0.14, -0.23]}}, "rock salt": {"search": "PET-MAD relaxed 51 starts, of which 51 kept this phase, and r²SCAN+rVV10 refined 2.", "r²SCAN+rVV10": {"a_A": 4.15, "volume_per_cation_site_A3": 17.86, "by_element": {"Al": {"coordination": 5.6, "bond_A": 2.034, "bader_charge_e": 2.53}, "V": {"coordination": 4.4, "bond_A": 1.907, "bader_charge_e": 2.01}, "Mg": {"coordination": 5.9, "bond_A": 2.132, "bader_charge_e": 1.71}, "N": {"coordination": 5.4, "bond_A": 2.04, "bader_charge_e": -2.17}}}, "r²SCAN": {"a_A": 4.157}, "PBEsol": {"a_A": 4.155}, "LDA": {"a_A": 4.115}, "gap_eV": {"r²SCAN+rVV10": 0.91, "r²SCAN": 0.97, "PBEsol": 0.73, "LDA": 0.65, "HSE06": 1.68}, "last_filled_and_first_empty_levels'_shifts_from_the_wurtzite_phase_eV": {"HSE06": [-0.27, -0.1]}}, "zinc blende": {"search": "PET-MAD relaxed 51 starts, of which 51 kept this phase, and r²SCAN+rVV10 refined 2.", "r²SCAN+rVV10": {"a_A": 4.486, "volume_per_cation_site_A3": 22.57, "by_element": {"Al": {"coordination": 3.8, "bond_A": 1.89, "bader_charge_e": 2.48}, "V": {"coordination": 3.7, "bond_A": 1.808, "bader_charge_e": 1.97}, "Mg": {"coordination": 3.8, "bond_A": 2.053, "bader_charge_e": 1.69}, "N": {"coordination": 3.5, "bond_A": 1.902, "bader_charge_e": -2.13}}}, "r²SCAN": {"a_A": 4.493}, "PBEsol": {"a_A": 4.494}, "LDA": {"a_A": 4.455}, "gap_eV": {"r²SCAN+rVV10": 0.16, "r²SCAN": 0.17, "PBEsol": 0.11, "LDA": 0.08, "HSE06": 0.82}, "last_filled_and_first_empty_levels'_shifts_from_the_wurtzite_phase_eV": {"HSE06": [0.35, -0.33]}}}, "r²SCAN+rVV10_structure_of_the_wurtzite_phase": {"cell_A": [[9.637, 0.0, 0.0], [0.0, 11.128, 0.0], [0.0, 0.0, 10.027]], "fractional_positions": {"Al": "0.9912 0.0082 0.9960; 0.1586 0.2512 0.9921; 0.9938 0.9978 0.5008; 0.1704 0.2548 0.4992; 0.9971 0.1712 0.7533; 0.1607 0.4219 0.7572; 0.0023 0.6613 0.2494; 0.9989 0.4904 0.5028; 0.9836 0.6572 0.7522; 0.3362 0.1623 0.2581; 0.5071 0.4216 0.2483; 0.4982 0.2538 0.4954; 0.4987 0.9228 0.2588; 0.5079 0.9145 0.7574; 0.8285 0.2502 0.9881; 0.6675 0.9972 0.5033; 0.8346 0.2539 0.5019; 0.6685 0.1608 0.7533; 0.8301 0.4158 0.7525; 0.6688 0.5003 0.9947; 0.8316 0.9185 0.2497; 0.6734 0.4905 0.5044; 0.8343 0.7514 0.4998; 0.6723 0.6583 0.7538", "V": "0.0024 0.1627 0.2481; 0.1608 0.7520 0.4986; 0.1629 0.9241 0.7467; 0.3298 0.1689 0.7466; 0.3326 0.6702 0.2545; 0.3354 0.6675 0.7491; 0.6677 0.1647 0.2530; 0.6721 0.6663 0.2532", "Mg": "0.1616 0.4183 0.2515; 0.9966 0.5007 0.9988; 0.1604 0.7523 0.9892; 0.1731 0.9173 0.2497; 0.3384 0.0019 0.9980; 0.5054 0.2502 0.9964; 0.3392 0.0026 0.4927; 0.5017 0.4201 0.7667; 0.3263 0.5012 0.9980; 0.5085 0.7487 0.9901; 0.3337 0.4945 0.4955; 0.5078 0.7516 0.4968; 0.6665 0.0020 0.9959; 0.8377 0.4199 0.2498; 0.8367 0.7456 0.9971; 0.8283 0.9105 0.7616", "N": "0.9942 0.0091 0.1957; 0.1620 0.2298 0.1876; 0.0019 0.1621 0.4341; 0.1556 0.4099 0.4531; 0.0135 0.0094 0.6885; 0.1668 0.2483 0.6917; 0.9975 0.1690 0.9409; 0.1638 0.4040 0.9392; 0.9996 0.5106 0.1988; 0.1752 0.7390 0.1993; 0.0050 0.6697 0.4479; 0.1518 0.9057 0.4564; 0.9972 0.4957 0.6921; 0.1647 0.7564 0.6866; 0.0025 0.6659 0.9271; 0.1523 0.9315 0.9192; 0.3445 0.0062 0.2033; 0.5095 0.2456 0.2112; 0.3318 0.1805 0.4421; 0.5158 0.4123 0.4376; 0.3264 0.0025 0.7039; 0.4924 0.2362 0.6892; 0.3205 0.1749 0.9192; 0.5055 0.4231 0.9718; 0.3447 0.5167 0.2157; 0.5012 0.7500 0.2133; 0.3171 0.6783 0.4393; 0.5143 0.9216 0.4402; 0.3211 0.5130 0.7027; 0.4989 0.7446 0.7007; 0.3311 0.6714 0.9175; 0.5001 0.9171 0.9356; 0.6667 0.0092 0.2120; 0.8354 0.2336 0.1928; 0.6714 0.1671 0.4387; 0.8353 0.4118 0.4521; 0.6580 0.0035 0.6876; 0.8346 0.2453 0.6886; 0.6761 0.1705 0.9342; 0.8227 0.4084 0.9409; 0.6630 0.5164 0.1954; 0.8318 0.7505 0.2138; 0.6820 0.6552 0.4317; 0.8352 0.9178 0.4425; 0.6745 0.4999 0.6884; 0.8296 0.7396 0.6822; 0.6717 0.6545 0.9363; 0.8439 0.9204 0.9642"}}, "run_times": ["one phase's search with PET-MAD, and its r²SCAN+rVV10 relaxations in our DFT code, 6 runs (96 atoms): 86 to 367 s each on 8 vCPUs (AMD EPYC, Intel Xeon).", "one route's r²SCAN+rVV10 relaxations and elastic bands in our DFT code, with starts and steps from PET-MAD (96 atoms): 450 s on 8 vCPUs (Intel Xeon).", "r²SCAN+rVV10 single points in our DFT code, with a search for lower electronic states and Bader charges (96 atoms): 3,659 s on 8 vCPUs (Intel Xeon).", "the phases, bands and saddle relaxed again in r²SCAN, in our DFT code, with steps from PET-MAD (96 atoms): 127 s on 8 vCPUs (AMD EPYC).", "r²SCAN single points in our DFT code, with a search for lower electronic states (96 atoms): 689 s on 8 vCPUs (AMD EPYC).", "the phases, bands and saddle relaxed again in PBEsol, in our DFT code, with steps from PET-MAD (96 atoms): 199 s on 8 vCPUs (AMD EPYC).", "PBEsol single points in our DFT code, with a search for lower electronic states (96 atoms): 1,012 s on 8 vCPUs (Intel Xeon).", "the phases, bands and saddle relaxed again in LDA, in our DFT code, with steps from PET-MAD (96 atoms): 193 s on 8 vCPUs (AMD EPYC).", "LDA single points in our DFT code, with a search for lower electronic states (96 atoms): 457 s on 8 vCPUs (AMD EPYC).", "HSE06 single points in our DFT code, with a search for lower electronic states (96 atoms): 3,215 s on 16 vCPUs (Intel Xeon)."]}